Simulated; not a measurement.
{"formula": "La2OSeF2", "space_group": "R-3m", "property": "vacancy", "of": {"defect": "La vacancy", "site": ["La", "6c", 0, 0, 0.1332], "charge": 0}, "method": {"name": "r²SCAN supercell, relaxed in a fixed cell", "program": "our DFT code", "known_error": "In 25 pure metals the vacancy's energy was 0.3 eV from the measured one on average and up to 1.1 eV off, and five vacancies other than O's in compounds with a gap were 0.2 to 1.1 eV too low; no alloy or metallic compound was checked, and of magnetic compounds only two oxides, whose O vacancies were 0.3 and 0.9 eV too high."}, "notes": ["It is in a supercell of 84 atoms that repeats every 11.0 Å.", "In the compound the chemical potential of La is at most its element's, and wherever it is lower, the vacancy costs less by as much.", "Only the neutral defect was calculated, though in a crystal with a gap a charged one may cost less.", "An element's sites are numbered in the order in which the structure lists them.", "The remaining notes are on the crystal's structure and ground state.", "The gap in r²SCAN is typically 20 to 30% too narrow, by our tests."], "caution": "Some of these results are doubtful; see the notes after them.", "values": {"formation_energy_with_its_atom_put_in_its_element_eV": 11.52, "the_same_with_no_atom_moved_eV": 13.45, "element_as": "double hcp La (space group P6_3/mmc)", "change_of_net_moment_muB": null, "is_lower_by_another_search": true}, "structure": {"cell": {"a": 4.154, "c": 44.643}, "sites": [["La", "6c", 0, 0, 0.1332], ["La", "6c", 0, 0, 0.2934], ["O", "6c", 0, 0, 0.1862], ["Se", "6c", 0, 0, 0.4207], ["F", "6c", 0, 0, 0.0358], ["F", "6c", 0, 0, 0.348]], "relaxed_in": "r²SCAN", "starting_structure": "a calculated one from the Open Quantum Materials Database"}, "ground_state": {"method": "r²SCAN", "program": "our DFT code", "energy_above_hull_meV_per_atom": 16, "magnetic_order": "none"}, "notes_on_the_results": {"notes": ["Of the sites that DFT relaxed, the cheapest is La1.", "Relaxing moves the nearest atoms: 4 O by 0.22 to 0.51 Å outwards.", "It has a moment of 1.86 μB. This cell's electrons don't divide between the spins in whole numbers, as a lone defect's would, so its moment is unsure. The crystal's gap in r²SCAN is 3.07 eV, and the vacancy leaves 2.0 empty states in it, about 0.5 eV above the valence band, and 1.0 holes in the valence band or near it. Electrons or holes crowd the band of so small a cell, and an estimate of that, 0.03 eV, has been taken off the energy.", "Many real oxides, nitrides and halides trap a hole on one or two anions beside a cation's vacancy, and a functional without exact exchange tends to spread it. So such a vacancy's empty levels may lie much deeper in the gap, and nothing here shows that it is a shallow acceptor.", "A learned potential (PET-OMat) gave DFT its first guesses, and found no other low minimum by pushing the atoms around this vacancy. From the undistorted crystal, DFT reached the same energy. Nine further starting structures for DFT had a new bond between two of the vacancy's anions, or one anion moved into the empty site. Those gave no clearly lower form. Also relaxed: La2 from its first guess, 0.16 eV higher (its largest move is F's 0.27 Å); La2 from a starting structure with an anion in the empty site, 0.75 eV higher (its largest move is F's 1.95 Å and its shortest new contact is F–Se at 1.88 Å); La1 from a starting structure with bonded anions, 0.81 eV higher (its largest move is O's 2.22 Å and its shortest new contact is O–O at 1.48 Å); La2 from a starting structure with an anion in the empty site, 0.87 eV higher; La1 from a starting structure with an anion in the empty site, 1.00 eV higher.", "Our separate study of its charges, by VASP in the same functional, gave the neutral vacancy 10.70 eV against its element. So a lower form may have been missed here, though that study's supercell and single k-point may account for a few tenths of an eV.", "The remaining notes are on the crystal's structure and ground state.", "The crystal lies 16 meV per atom above another structure of this formula, one from OQMD in space group P6_3/m."]}, "run_times": {"this_property": ["The learned potential PET-OMat, relaxations of a supercell with a vacancy (83 atoms, 2 defect positions): 43 s on 16 vCPUs (AMD EPYC).", "Our DFT code, r²SCAN relaxation in a fixed cell, 22 runs (4 k-points): from 43 s (83 atoms, 9 steps) to 5.5 min (83 atoms, spin-polarised, 17 steps) on 16 vCPUs (Intel Xeon), summing to 36 min.", "Our DFT code, r²SCAN single point, 41 runs (83 atoms, spin-polarised): from 36 s (4 k-points) to 3.6 min (18 k-points) on 16 vCPUs (Intel Xeon), summing to 44 min.", "Our DFT code, r²SCAN single point, 2 runs (12 atoms): 8 s (28 k-points) and 23 s (126 k-points) on 4 vCPUs (Intel Xeon).", "Together these used 22 vCPU-hours.", "Its runs, timed or not, include those on the perfect crystal, but not any shared ones behind its element's energy."]}}